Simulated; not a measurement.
{"formula": "Ba4Sr3", "space_group": "P6/mmm", "property": "orbital make-up of the electronic states", "method": {"name": "r²SCAN, with Löwdin's projections of the states", "program": "our DFT code", "known_error": "In our tests on 61 crystals, our DFT code and VASP agreed within 0.05 eV on a centre and 1 point on a share nine times in ten, but another choice of orbitals often changes a share by 10 to 60% of itself, and typically moves a centre by 0.1 eV, or by 0.3 for an early metal's d and 0.7 for a metal's p."}, "notes": ["Our DFT code projects the states on free atoms' orbitals, made orthogonal by Löwdin's method, and our own script averages over energy, so counts and shares are approximate.", "A shell's centre is the mean energy of the middle 80% of its filled states, over all its element's atoms, and its marks are the means around their 10% and 90% points. Its count includes its share of the bonds, so a formally empty shell has one too.", "Energies are from the Fermi level, and states are counted down to −17 eV. A shell may have gaps between its marks, so its centre is a mean and needn't be a level. Weight in a distant band can pull a mark far out, and the centre too.", "Densities of states are of both spins, and are converged to about 5%, except beside narrow peaks and in dips. Those at the Fermi level are averaged over about 0.1 eV, so beside a steep edge they take in its tail.", "The rest of the states lies in shells that aren't named, such as most elements' outer s, or in no orbital, as between the atoms. Most metals' empty p shells aren't projected on, so their neighbours' counts and shares take in part of that weight.", "The empty d shells of Ba and Sr are projected on for the shares, and not for the counts.", "The d shells of Ba and Sr are wide enough to take in part of the neighbours' states, so their weight at the Fermi level can be too high.", "These states are calculated without spin–orbit coupling, which would split Ba 5p."], "caution": "The crystal's structure or ground state is in some doubt; see the notes after the results.", "values": {"filled_shells": {"Ba 5p": {"electrons_per_atom": 6.0, "centre_eV": -14.94, "lower_mark_eV": -15.1, "upper_mark_eV": -14.7}}, "states_at_the_fermi_level_per_eV_per_atom": 0.84, "mean_states_per_eV_per_atom_in_ranges_from_the_fermi_level": {"−1.5 to 0 eV": 0.98, "−0.3 to 0 eV": 0.91, "0 to 0.3 eV": 0.86, "0 to 1.5 eV": 2.05}, "shares_at_the_fermi_level_percent": {"Ba 5d": 44, "Sr 4d": 38, "the rest": 19}, "states_at_the_fermi_level_per_eV_per_atom_of_its_element": {"Ba 5d": 0.64, "Sr 4d": 0.73}}, "structure": {"cell": {"a": 8.117, "c": 8.057}, "sites": [["Ba", "2c", "1/3", "2/3", 0], ["Ba", "2e", 0, 0, 0.2443], ["Sr", "3g", 0.5, 0, 0.5]], "relaxed_in": "r²SCAN", "starting_structure": "a calculated one from the Alexandria database"}, "ground_state": {"method": "r²SCAN", "program": "our DFT code", "energy_above_hull_meV_per_atom": 32, "magnetic_order": "ferromagnetic"}, "notes_on_the_results": {"notes": ["Within 1.5 eV of the Fermi level the density of states, per eV and atom and averaged over about 0.1 eV, is highest (3.35) at +0.45 eV. It stays above half of that from +0.33 to +1.28 eV. Within 1.5 eV of the Fermi level it is lowest (0.52) at the lower end of that range.", "The remaining notes are on the crystal's structure and ground state.", "DFT often gives a metal weak moments that the real one lacks, so this one's may not be real."]}, "run_times": {"this_property": ["Our DFT code, r²SCAN single point with density of states, 4 runs (7 atoms, 800-point k-mesh for the density of states, spin-polarised): from 3.2 min (5×5×5 k-mesh) to 4.2 min (448 k-points) on 16 vCPUs (Intel Xeon), summing to 15 min.", "Of these, the runs added for the analysis of the shells (methods run: r²SCAN) used 2.0 vCPU-hours.", "Of these, the runs added for the analysis of the Fermi level (methods run: r²SCAN) used 1.9 vCPU-hours.", "A calculation may also rest on runs that weren't added for it."]}}